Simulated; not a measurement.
{"formula": "Sm3WO6(BO3)", "space_group": "P6_3", "property": "electric field gradients and quadrupole couplings", "method": {"name": "r²SCAN", "program": "our DFT code", "known_error": "In our tests on 74 crystals, 83 quadrupole couplings of various elements lay typically 10% from the measured ones, and within 25% four times in five, though small ones can be far off."}, "notes": ["The gradients are for atoms at rest. Vzz is the tensor's principal value of largest size. A coupling is the size of eQVzz/h, for the isotope's tabulated quadrupole moment Q (Stone, IAEA, INDC(NDS)-0833, 2021). A site's number counts its element's sites in the structure's order.", "Spin–orbit coupling is left out, which can move the gradients at and beside W. In our tests it moved some heavy elements' by next to nothing, and Bi's in Bi₂Se₃ by over half.", "We haven't compared a gradient at W with measurement, so the known error doesn't cover it.", "Any hyperfine field from the 4f moments of Sm is left out.", "The remaining notes are on the crystal's structure and ground state.", "Sm is calculated as trivalent, with its 4f electrons held in the core, so their moment and levels are left out. Its PAW file is pslibrary's, regenerated with an added f projector that was set by agreement with VASP.", "Sm's empty 4f level may really lie below the conduction band, and narrow the gap.", "The gap in r²SCAN is usually too narrow, unless a real 4f level lies inside it.", "The ground state's values with spin–orbit coupling are our DFT code's without it, plus the changes that VASP finds in r²SCAN, since our DFT code can't add it with our PAW files that hold 4f electrons in the core."], "caution": "Some of these results are doubtful; see the notes after them.", "structure": {"cell": {"a": 8.602, "c": 5.457}, "sites": [["Sm", "6c", 0.0838, 0.3584, 0], ["W", "2b", "1/3", "2/3", 0.4583], ["B", "2a", 0, 0, 0.3409], ["O", "6c", 0.048, 0.1778, 0.3496], ["O", "6c", 0.1366, 0.6204, 0.229], ["O", "6c", 0.1992, 0.73, 0.6631]], "relaxed_in": "r²SCAN", "starting_structure": "a calculated one from the Materials Project"}, "values": {"sites": {"Sm": {"Vzz_1e21_V_per_m2": null}, "W": {"Vzz_1e21_V_per_m2": -26.8, "asymmetry": 0.0}, "B": {"Vzz_1e21_V_per_m2": 2.73, "asymmetry": 0.0, "Vzz_axis": "along c", "isotope": "11B", "quadrupole_coupling_size_MHz": 2.68, "highest_NQR_line_MHz": 1.34}, "O1": {"Vzz_1e21_V_per_m2": -4.11, "asymmetry": 0.96, "isotope": "17O", "quadrupole_coupling_size_MHz": 2.54, "highest_NQR_line_MHz": 0.678}, "O2": {"Vzz_1e21_V_per_m2": -3.21, "asymmetry": 0.4, "isotope": "17O", "quadrupole_coupling_size_MHz": 1.99, "highest_NQR_line_MHz": 0.58}, "O3": {"Vzz_1e21_V_per_m2": -3.06, "asymmetry": 0.8, "isotope": "17O", "quadrupole_coupling_size_MHz": 1.9, "highest_NQR_line_MHz": 0.518}}}, "ground_state": {"method": "r²SCAN", "program": "our DFT code", "energy_above_hull_meV_per_atom": 0, "magnetic_order_without_4f_moments": "none"}, "notes_on_the_results": {"notes": ["In 10²¹ V/m², Vzz comes out as −14.0 (asymmetry 0.31) at Sm. That isn't given as a value, since the 4f electrons are frozen as a round shell, which leaves out their own gradient.", "By Löwdin's projections, B's p orbital along the axis of Vzz holds 0.55 electrons, and the two across it 0.66 each on average. These counts move charge from anions to cations, so they compare only between sites with like neighbours, and to about 0.03 electron. In our tests an imbalance of under 0.2 electron followed the gradient poorly.", "Where the asymmetry is near 1, Vzz's sign and axis say little."]}, "run_times": {"this_property": ["Our DFT code, r²SCAN single point with electric field gradients (28 atoms, 175 k-points): 13 s on 16 vCPUs (AMD EPYC).", "Our DFT code, r²SCAN single point (28 atoms, 175 k-points): 15 s on 16 vCPUs (AMD EPYC).", "Together these used 7.5 vCPU-minutes."]}}